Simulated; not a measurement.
{"formula": "Ba3BN3", "space_group": "P4/mmm", "property": "refractive index and optical absorption", "method": {"name": "r²SCAN by independent particles, moved to HSE06's gap, without excitons, local fields, phonons or spin–orbit coupling", "program": "dft", "known_error": "In our tests on 54 crystals with direct gaps over 1.2 eV, it missed the refractive index measured below the gap by 3% on average, while Abbe numbers were about a quarter too high, and absorption near the edge was often only half the measured."}, "notes": ["Local fields, which are strong in a molecule or a molecular ion, would lower the index most along its bonds, and can halve the birefringence.", "The onsets share the error of HSE06's gap. In our tests on 150 semiconductors to which it gave 1 to 4 eV, HSE06 missed the measured gap by 0.3 eV on average, and was up to about 1 eV too narrow in ionic ones."], "caution": "Some of these results are doubtful; see the notes after them.", "values": {"refractive_index_at_long_wavelengths": 2.31, "electronic_permittivity": 5.35, "refractive_index_at_589_nm": 2.43, "refractive_index_at_589_nm_by_polarisation": {"across c": 2.13, "along c": 2.95}, "birefringence_at_long_wavelengths": 0.472, "birefringence_at_589_nm": 0.824, "abbe_number": null, "onset_of_direct_absorption_at_1_per_μm_eV": 1.44, "onset_above_band_gap_eV": 0.06, "onset_of_direct_absorption_at_10_per_μm_eV": 3.06, "direct_absorption_at_589_nm_per_μm": 3.4, "efficiency_of_an_ideal_solar_cell_0.5_μm_thick_by_direct_absorption_percent": 30.1}, "structure": {"cell": {"a": 4.127, "c": 8.67}, "sites": [["Ba", "1a", 0, 0, 0], ["Ba", "2h", 0.5, 0.5, 0.29], ["B", "1b", 0, 0, 0.5], ["N", "1c", 0.5, 0.5, 0], ["N", "2g", 0, 0, 0.3439]], "relaxed_in": "r²SCAN", "starting_structure": "a calculated one from the Open Quantum Materials Database"}, "ground_state": {"method": "r²SCAN", "program": "dft", "energy_above_hull_meV_per_atom": 8, "magnetic_order": "none"}, "notes_on_the_results": {"notes": ["Every transition is moved up by 0.57 eV, which makes the least direct gap 1.42 eV, as in HSE06. The band gap in HSE06 is 1.38 eV, and without phonons nothing is absorbed between the two.", "The transition across r²SCAN's least direct gap, at Γ, is weak: its Kane energy 2|p|²/m is 0.55 eV, as a mean over polarisations (0.83 across c and 0.00 along c). That is summed over the 2 transitions within about 0.03 eV of the lowest. The first transition at that point whose mean Kane energy is 1 eV or more lies 1.18 eV higher.", "Some polarisation reaches 1 per μm at 1.42 eV, and at 1.85 eV all of them do, a spread of 0.43 eV. By axis, it is first reached at 1.42 eV across c and 1.85 eV along c.", "Up to 8 eV, the mean ε₂, smoothed, has peaks of 4.1 at 3.6 eV, 5.5 at 4.8 eV and 5.4 at 6.7 eV.", "Light of 589 nm lies above the direct gap, so the index there is the real part of a complex one, which we haven't tested and which can change fast with the wavelength. The mean index rises by 0.1394 from 656 to 486 nm, for an Abbe number of 10.3, which doesn't count, since the crystal absorbs at or near those wavelengths.", "Sunlight (AM1.5G) offers 33.7 mA/cm² above the band gap of 1.38 eV, of which a film 500 nm thick on a mirror, with no reflection at its front, absorbs 30.3. With only the radiative loss of a perfect absorber with that gap, a film's efficiency would be 30.1%.", "Spin–orbit coupling, which is left out, narrows the band gap by 0.06 eV, and may move the onsets by as much.", "The remaining notes are on the crystal's structure and ground state.", "At its size, the gap in r²SCAN is typically 20 to 40% too narrow, by our tests, and can be under half the real one."]}, "run_times": {"this_property": ["HSE06 single point with band energies (7 atoms, 147 k-points, bands at 5 k-points): 13 s on 16 vCPUs (AMD EPYC).", "r²SCAN single point with independent-particle optics, 2 runs (7 atoms, 216 k-points): 8 s (1 k-point for the optics, 26 empty bands) and 2.1 min (44 empty bands) on 4 vCPUs (AMD EPYC).", "Together these used 12 vCPU-minutes."]}}